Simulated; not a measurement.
{"material": "amorphous SiO₂/largely crystalline HfO₂ with an oxide layer of 50% Al and 50% Ho, at 10.9×10¹⁴ cations/cm²", "family": "thinner and thicker dipole layers between amorphous silica and largely crystalline hafnia", "design": {"dopant": "Al", "codopant": "Ho", "share": 50, "cations": 12}, "added_cations_1e14_per_cm2": {"Al": 5.44, "Ho": 5.44}, "method": "Learned potentials made this structure. NEP89 quenched the two films, and PET-MAD relaxed them, and then, with every mass set to 25 u, melted the middle of the stack at 5000 K, held it at 3200 K for 4.5 ps, cooled it to 1400 K in 9 ps and then to 100 K, and relaxed it. r²SCAN in our DFT code at 500 eV (PAW, Γ point, dipole correction) then relaxed it for up to 12 steps, towards 0.12 eV/Å. Atoms tagged 0 stayed where the potentials put them, and those tagged 2 moved as one body. The undoped stacks' and crystalline oxides' values were calculated beforehand in our DFT code, with the same PAW files. A threshold shift is the vacuum step of a blank, which is the same stack with a layer of HfO₂, less this stack's. The learned potential is poor for open 4f shells, so it melted Y in place of Ho, and only the DFT relaxation tells the two apart. There Ho is trivalent, with its 4f electrons held in the core, so their levels are left out of the gap. The blank's layer has as many cations as this one. What HSE06 adds to the blank is taken from a blank with eight. No cell was tested for whether bonds still join the silica to the hafnia.", "check_against_measurements": "At this dose the method failed its check. With La, Al and Y, mean shifts from the blank were 0.37 V off, where predicting no shift gives 0.29, though the three came out in the measured order. From the stack with no layer, which wasn't the check's zero, they were 0.20 V off. The measured values were interpolated or scaled from other doses, and the other elements and quantities are unchecked at this one. Measured with Al alone, in other stacks: +40 mV for each 10¹⁴/cm² (Suarez-Segovia et al., IEEE Electron Device Letters), and +0.12 V for 0.56 nm of its oxide (Zheng et al., IEEE Transactions on Electron Devices, 2022). No measured shift was compared for Ho.", "limits": "There is no silicon channel, gate metal or fixed charge, and the layer was put at the interface by hand. The potentials have no explicit long-range electrostatics. PET-MAD's energies favour large dipoles more than r²SCAN's do, so it probably exaggerates differences between layers. The slab's free faces can set its gap. The melt's height is fixed by an assumed volume for each oxide, which the added thickness mostly repeats.", "note": "This is one small glass. Its step scatters from glass to glass by 0.6 to 1.2 V, depending on the layer, so only the mean of many is a prediction. A state's shares are as our DFT code divides it among the atoms, and another division would give other shares.", "caution": "Some of these results are doubtful; see the notes after them.", "zero_of_the_shifts": "The blank only adds HfO₂ to HfO₂, which should shift nothing, yet its vacuum step lies 0.41 ± 0.05 V from that of the stack with no layer, for an unknown cause. So the zero of these shifts is unsure by about that much, and those from the blank were mostly more negative than the measured ones. This layer's mean shift is negative from the blank and positive from the stack with no layer, so the calculation doesn't show which way it moves a threshold.", "threshold_shift_of_all_cells_V": {"mean": -0.282, "standard_error": 0.087, "cells": 128, "mean_from_the_stack_with_no_layer": 0.128}, "r2SCAN": {"vacuum_step_hafnia_less_silica_eV": -1.894, "slab_gap_eV": 3.898, "highest_filled_state_shares": {"Si": 0.0, "O": 0.95, "Hf": 0.04, "Al": 0.0, "Ho": 0.0}, "lowest_empty_state_shares": {"Si": 0.0, "O": 0.39, "Hf": 0.59, "Al": 0.0, "Ho": 0.01}, "threshold_shift_V": -0.042, "largest_force_left_eV_per_angstrom": 0.08, "dopants": {"Al": {"effective_coordination_number": 4.06, "oxygen_bond_angstrom": 1.783, "share_of_its_oxygens_on_Si": 0.46, "share_of_its_oxygens_on_Hf": 0.33}, "Ho": {"effective_coordination_number": 5.68, "oxygen_bond_angstrom": 2.281, "share_of_its_oxygens_on_Si": 0.43, "share_of_its_oxygens_on_Hf": 0.47}}, "Si_O_Si_bridges": 38, "oxygens_on_one_Si": 20, "O_O_bonds": 0}, "structure_from_the_learned_potentials": {"cell_angstrom": [10.5, 10.5, 30.0], "elements": "Si O Si Si Si O O Si O O Si O O O O O Si O Si O O O O Si O Si Si O O O O Si O O O Si Si Si O O O Si Si Si Si O Si O O O O O O Si O O Si O O O O O O O O O Si O O Si O O Hf Hf O O O O Hf O Hf O O O O O O O Hf O O O O Hf Hf O O O Hf Hf O O Hf Hf O O O Hf O O O O O O O Hf Hf O Hf O O O O O O O O Hf O Hf O Hf Hf O O Hf O Hf O Hf O Hf Hf O Al Ho Al O O Ho O O O Al Ho Ho O Ho O O Al O Al O O O O O O Ho O Al O O", "tags": "000101000001100001110101011000110100001110110110101011000011010011101011212221211122111211212222122122212211221122212211112211121211211221221111111111111111111111111111111111", "positions_angstrom": [[4.517, 4.554, 6.228], [3.075, 4.313, 6.922], [4.161, 9.939, 6.246], [7.457, 8.082, 12.752], [8.043, 7.101, 6.311], [3.978, 0.694, 10.35], [4.951, 3.144, 5.572], [3.866, 0.668, 8.726], [1.1, 3.578, 8.589], [8.564, 9.489, 8.677], [5.426, 1.963, 6.589], [7.688, 0.237, 10.767], [9.204, 4.084, 12.985], [9.339, 2.092, 8.317], [1.422, 2.11, 6.481], [8.844, 5.83, 5.715], [1.598, 0.598, 7.062], [7.416, 9.46, 17.076], [3.236, 0.898, 11.81], [7.908, 8.23, 11.164], [9.036, 8.365, 6.373], [5.282, 3.754, 10.246], [6.899, 2.22, 7.155], [0.637, 4.472, 19.027], [2.257, 0.732, 8.54], [6.11, 5.057, 10.735], [8.602, 9.469, 10.319], [7.51, 6.721, 7.809], [4.508, 1.939, 7.943], [8.569, 0.456, 6.42], [1.601, 0.651, 11.841], [0.217, 10.387, 12.291], [5.689, 4.797, 7.335], [5.464, 3.51, 14.164], [2.621, 10.382, 6.026], [6.006, 6.187, 8.108], [9.541, 4.578, 6.43], [8.461, 1.982, 6.936], [0.092, 0.411, 16.658], [5.811, 6.246, 9.69], [10.111, 9.648, 10.943], [9.264, 9.726, 7.21], [1.992, 5.394, 12.83], [3.339, 6.164, 15.594], [1.624, 3.633, 7.036], [7.016, 4.377, 16.029], [7.802, 1.036, 12.156], [5.227, 0.574, 5.774], [5.376, 5.254, 12.187], [0.638, 4.596, 6.171], [0.98, 6.581, 12.843], [5.017, 7.252, 7.387], [6.795, 0.581, 13.334], [10.298, 3.845, 14.12], [9.304, 4.631, 8.064], [4.519, 5.859, 5.238], [5.155, 7.275, 5.76], [0.322, 10.137, 7.254], [8.379, 8.994, 13.733], [2.729, 4.969, 11.502], [6.736, 7.377, 5.376], [1.642, 3.586, 16.38], [4.384, 8.617, 5.339], [4.37, 9.854, 7.885], [4.55, 7.209, 15.566], [9.811, 3.472, 10.533], [8.583, 3.779, 11.536], [8.979, 3.137, 5.914], [1.323, 3.969, 13.483], [10.008, 3.449, 8.949], [3.514, 2.466, 12.295], [7.721, 4.96, 10.885], [3.767, 2.912, 23.242], [1.973, 1.739, 20.447], [9.01, 1.502, 22.757], [3.769, 1.54, 24.717], [2.019, 4.03, 22.94], [5.039, 10.236, 18.141], [0.268, 2.916, 23.238], [2.768, 1.818, 18.248], [5.665, 6.856, 20.551], [3.913, 4.829, 16.337], [5.515, 1.502, 22.756], [3.764, 6.8, 24.688], [2.395, 1.309, 15.39], [8.057, 3.275, 18.666], [5.284, 2.463, 19.018], [2.022, 9.287, 22.928], [5.551, 3.678, 20.57], [4.792, 2.335, 16.437], [7.267, 4.361, 24.761], [7.434, 1.573, 15.983], [3.764, 4.358, 24.762], [0.27, 8.17, 23.208], [5.515, 5.508, 24.326], [9.016, 4.027, 22.946], [0.103, 0.547, 20.325], [3.773, 9.596, 24.746], [9.02, 0.246, 24.334], [8.951, 6.499, 20.649], [5.515, 4.028, 22.95], [0.269, 4.36, 24.755], [7.27, 8.167, 23.213], [5.648, 8.495, 16.859], [0.266, 6.8, 24.68], [5.513, 6.755, 22.734], [3.672, 2.835, 21.073], [9.122, 2.294, 20.248], [5.524, 9.285, 22.931], [2.019, 6.76, 22.73], [2.827, 9.362, 17.374], [8.353, 6.551, 18.69], [7.264, 1.542, 24.718], [0.271, 9.598, 24.746], [0.269, 1.541, 24.708], [9.269, 9.643, 20.513], [3.771, 8.168, 23.21], [7.264, 6.8, 24.689], [7.309, 4.976, 17.891], [3.845, 7.917, 21.066], [5.222, 7.785, 18.792], [7.488, 8.073, 21.002], [9.011, 6.757, 22.731], [7.274, 9.597, 24.752], [7.862, 6.601, 13.329], [4.204, 5.435, 20.793], [2.296, 4.627, 19.118], [2.019, 5.508, 24.319], [10.391, 7.998, 21.107], [7.264, 2.914, 23.243], [0.34, 2.859, 21.249], [3.843, 3.536, 17.967], [9.017, 5.508, 24.321], [7.109, 5.44, 20.721], [10.151, 5.17, 15.067], [5.522, 0.246, 24.335], [2.023, 1.504, 22.755], [3.69, 0.541, 16.696], [9.019, 9.285, 22.929], [2.022, 0.246, 24.332], [7.316, 2.878, 21.161], [3.578, 9.076, 19.319], [2.358, 6.291, 20.631], [8.042, 0.611, 19.819], [0.82, 5.163, 16.363], [0.721, 8.872, 17.471], [8.401, 7.949, 17.435], [10.496, 5.332, 17.84], [0.232, 2.917, 18.898], [6.83, 1.081, 18.073], [0.378, 9.543, 13.649], [9.389, 0.917, 12.707], [9.714, 8.016, 16.214], [5.398, 9.976, 13.668], [8.965, 0.222, 15.048], [9.971, 7.431, 14.095], [5.484, 4.879, 18.707], [6.092, 5.711, 14.3], [7.004, 6.976, 16.656], [7.55, 2.576, 11.792], [6.335, 2.827, 15.5], [2.836, 10.496, 20.367], [4.118, 3.934, 11.512], [3.203, 5.551, 14.039], [2.078, 7.644, 19.214], [3.957, 10.48, 12.891], [1.872, 6.588, 16.115], [5.91, 8.362, 13.133], [9.434, 8.814, 18.743], [3.346, 3.138, 14.564], [10.187, 2.442, 14.935], [0.897, 1.924, 16.193], [5.021, 9.985, 15.451], [0.262, 5.415, 20.367]]}, "structure_after_r2SCAN": {"cell_angstrom": [10.5, 10.5, 30.0], "elements": "Si O Si Si Si O O Si O O Si O O O O O Si O Si O O O O Si O Si Si O O O O Si O O O Si Si Si O O O Si Si Si Si O Si O O O O O O Si O O Si O O O O O O O O O Si O O Si O O Hf Hf O O O O Hf O Hf O O O O O O O Hf O O O O Hf Hf O O O Hf Hf O O Hf Hf O O O Hf O O O O O O O Hf Hf O Hf O O O O O O O O Hf O Hf O Hf Hf O O Hf O Hf O Hf O Hf Hf O Al Ho Al O O Ho O O O Al Ho Ho O Ho O O Al O Al O O O O O O Ho O Al O O", "tags": "000101000001100001110101011000110100001110110110101011000011010011101011212221211122111211212222122122212211221122212211112211121211211221221111111111111111111111111111111111", "positions_angstrom": [[4.517, 4.554, 6.228], [3.075, 4.313, 6.922], [4.161, 9.939, 6.246], [7.494, 8.059, 12.66], [8.043, 7.101, 6.311], [3.999, 0.688, 10.34], [4.951, 3.144, 5.572], [3.866, 0.668, 8.726], [1.1, 3.578, 8.589], [8.564, 9.489, 8.677], [5.426, 1.963, 6.589], [7.709, 0.2, 10.757], [9.201, 4.063, 12.982], [9.339, 2.092, 8.317], [1.422, 2.11, 6.481], [8.844, 5.83, 5.715], [1.598, 0.598, 7.062], [7.683, 9.425, 16.871], [3.247, 0.899, 11.785], [7.982, 8.178, 11.091], [9.036, 8.365, 6.373], [5.376, 3.74, 10.222], [6.899, 2.22, 7.155], [0.931, 4.409, 18.849], [2.257, 0.732, 8.54], [6.169, 5.064, 10.708], [8.634, 9.451, 10.293], [7.51, 6.721, 7.809], [4.508, 1.939, 7.943], [8.569, 0.456, 6.42], [1.614, 0.674, 11.804], [0.242, 10.391, 12.231], [5.689, 4.797, 7.335], [5.545, 3.478, 14.015], [2.621, 10.382, 6.026], [6.006, 6.187, 8.108], [9.541, 4.578, 6.43], [8.461, 1.982, 6.936], [0.28, 0.352, 16.529], [5.819, 6.256, 9.688], [10.148, 9.653, 10.891], [9.264, 9.726, 7.21], [2.036, 5.359, 12.71], [3.49, 6.148, 15.474], [1.624, 3.633, 7.036], [7.212, 4.286, 15.791], [7.833, 1.037, 12.115], [5.227, 0.574, 5.774], [5.435, 5.263, 12.152], [0.638, 4.596, 6.171], [1.042, 6.564, 12.71], [5.017, 7.252, 7.387], [6.783, 0.613, 13.255], [10.371, 3.821, 14.045], [9.304, 4.631, 8.064], [4.519, 5.859, 5.238], [5.155, 7.275, 5.76], [0.322, 10.137, 7.254], [8.405, 8.98, 13.642], [2.823, 4.941, 11.412], [6.736, 7.377, 5.376], [1.786, 3.596, 16.165], [4.384, 8.617, 5.339], [4.37, 9.854, 7.885], [4.713, 7.176, 15.385], [9.856, 3.467, 10.538], [8.615, 3.783, 11.514], [8.979, 3.137, 5.914], [1.355, 3.933, 13.33], [10.008, 3.449, 8.949], [3.559, 2.458, 12.26], [7.78, 4.978, 10.855], [4.124, 2.894, 22.988], [2.318, 1.694, 20.208], [9.367, 1.483, 22.503], [4.126, 1.522, 24.463], [2.377, 4.012, 22.686], [5.288, 10.206, 17.937], [0.625, 2.897, 22.984], [3.082, 1.839, 18.119], [6.022, 6.814, 20.275], [4.116, 4.829, 16.206], [5.872, 1.483, 22.502], [4.122, 6.782, 24.434], [2.538, 1.303, 15.29], [8.417, 3.238, 18.426], [5.664, 2.454, 18.796], [2.379, 9.269, 22.674], [5.929, 3.658, 20.364], [4.963, 2.326, 16.256], [7.624, 4.342, 24.507], [7.59, 1.514, 15.818], [4.121, 4.34, 24.508], [0.627, 8.152, 22.954], [5.872, 5.49, 24.072], [9.373, 4.009, 22.692], [0.432, 0.506, 20.099], [4.13, 9.578, 24.492], [9.377, 0.227, 24.08], [9.279, 6.475, 20.407], [5.872, 4.01, 22.696], [0.626, 4.342, 24.501], [7.627, 8.148, 22.959], [5.898, 8.455, 16.623], [0.624, 6.782, 24.426], [5.87, 6.737, 22.48], [4.023, 2.821, 20.812], [9.46, 2.229, 19.998], [5.882, 9.266, 22.677], [2.376, 6.742, 22.476], [3.025, 9.378, 17.225], [8.509, 6.542, 18.481], [7.622, 1.524, 24.464], [0.628, 9.58, 24.492], [0.626, 1.523, 24.454], [9.59, 9.602, 20.287], [4.128, 8.149, 22.956], [7.622, 6.782, 24.435], [7.672, 4.891, 17.613], [4.205, 7.881, 20.822], [5.508, 7.75, 18.529], [7.821, 8.068, 20.764], [9.368, 6.738, 22.477], [7.631, 9.579, 24.498], [7.919, 6.585, 13.236], [4.55, 5.407, 20.546], [2.582, 4.603, 18.897], [2.376, 5.49, 24.065], [10.736, 7.972, 20.863], [7.622, 2.896, 22.989], [0.686, 2.839, 20.986], [4.183, 3.528, 17.826], [9.374, 5.49, 24.067], [7.462, 5.416, 20.592], [10.268, 5.175, 14.968], [5.879, 0.228, 24.081], [2.38, 1.486, 22.501], [3.888, 0.53, 16.535], [9.377, 9.267, 22.675], [2.38, 0.228, 24.078], [7.68, 2.834, 20.916], [3.866, 9.033, 19.104], [2.695, 6.243, 20.402], [8.374, 0.558, 19.564], [0.981, 5.173, 16.216], [0.968, 8.788, 17.244], [8.633, 7.9, 17.224], [10.676, 5.266, 17.712], [0.562, 2.847, 18.638], [7.084, 1.008, 17.889], [0.406, 9.514, 13.568], [9.417, 0.902, 12.673], [9.934, 7.957, 16.007], [5.443, 9.956, 13.522], [9.126, 0.131, 14.985], [10.005, 7.395, 13.915], [5.884, 4.869, 18.509], [6.223, 5.646, 14.227], [7.251, 6.938, 16.361], [7.59, 2.57, 11.727], [6.489, 2.743, 15.273], [3.169, 10.453, 20.17], [4.208, 3.91, 11.477], [3.214, 5.498, 13.964], [2.382, 7.582, 19.002], [3.95, 10.457, 12.857], [2.053, 6.6, 16.063], [5.949, 8.364, 12.972], [9.72, 8.718, 18.537], [3.431, 3.147, 14.475], [10.284, 2.419, 14.861], [1.028, 1.912, 16.078], [5.176, 9.95, 15.304], [0.57, 5.362, 20.183]]}, "notes_on_the_results": {"known_limit": "Where our DFT code holds a lanthanide's 4f shell in the core, it uses pslibrary's PAW files with an added f projector. That projector was set by agreement with VASP, so a repeat in VASP isn't wholly independent. "}, "run_times": ["melt and quench of 2 cells with the learned potential PET-MAD, 64 runs (174 atoms): 2,247 to 5,195 s each on 4 vCPUs (AMD EPYC, Intel Xeon).", "r²SCAN relaxation in our DFT code, 128 runs (174 atoms): 154 to 872 s each on 16 vCPUs (AMD EPYC, Intel Xeon).", "HSE06 single point in our DFT code, 4 runs (174 atoms): 819 to 1,365 s each on 16 vCPUs (AMD EPYC, Intel Xeon)."]}